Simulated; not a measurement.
{"formula": "AgPb(CO3)2", "space_group": "C2/c", "property": "relaxed structure and formation energy", "method": {"name": "r²SCAN", "program": "dft", "known_error": "On oxides and halides in our tests, it missed measured formation enthalpies by 0.07 eV per atom and volumes by 1% on average. Its competing phases and elements may have used any of our builds. Put on one zero, their energies agreed within 0.13 meV per atom in nine of ten, but about one magnetic run in fifty ended in another state."}, "notes": ["A learned potential took the relaxation's first steps, and DFT finished it. No distortion of lower symmetry was looked for, except any that an order of spins or orbitals brings, so the crystal may be unstable against one.", "The values with spin–orbit coupling rest on a further run, with no atom moved and the spins started along c. All the others leave it out. In our tests on four compounds of Pb, formation energies lay 0.12 eV per atom below measured enthalpies on average without the coupling, and 0.03 below with it.", "The hull is built from a list of measured and predicted phases of these elements, in the same method. Most of those were relaxed by a learned potential and then loosely by DFT, which in a few left the potential's cell as it was.", "In our tests the cohesive energies of 22 transition metals missed by 0.4 eV per atom on average, and a compound carries its elements' errors in proportion.", "Without spin–orbit coupling, which lowers free atoms of Tl, Pb, Bi and Po, the cohesive energy is too high.", "A label such as O1 counts that element's sites, in the structure's order.", "Our list of phases has no other structure of this formula, so none was compared.", "Its gap is called direct or indirect in the zone of the magnetic cell, which is twice as large as the crystal's primitive cell and folds its bands.", "r²SCAN can choose the wrong magnetic order, or give one to a crystal that really has none."], "caution": "Some of these results are doubtful; see the notes after them.", "structure": {"cell": {"a": 8.628, "b": 9.492, "c": 6.374, "beta": 100.21}, "sites": [["Ag", "4e", 0, 0.0986, 0.25], ["Pb", "4e", 0, 0.6448, 0.25], ["C", "8f", 0.2292, 0.3663, 0.2324], ["O", "8f", 0.1261, 0.4425, 0.1165], ["O", "8f", 0.1392, 0.0839, 0.6705], ["O", "8f", 0.2077, 0.2324, 0.2512]], "relaxed_in": "r²SCAN", "before_relaxation": {"source": "a calculated one from the Alexandria database", "space_group": "C2/c", "cell": {"a": 8.736, "b": 9.625, "c": 6.84, "beta": 102.22}, "sites": [["Ag", "4e", 0, 0.0853, 0.25], ["Pb", "4e", 0, 0.6326, 0.25], ["C", "8f", 0.2269, 0.3514, 0.2293], ["O", "8f", 0.1197, 0.4261, 0.1198], ["O", "8f", 0.1389, 0.0993, 0.6799], ["O", "8f", 0.2087, 0.2179, 0.2504]]}}, "values": {"formation_energy_eV_per_atom": -1.182, "energy_above_hull_meV_per_atom": 26, "cohesive_energy_eV_per_atom": 4.98, "band_gap_eV": 0.53, "gap_is_direct": false, "least_direct_gap_eV": 0.63, "density_g_per_cm3": 5.62, "volume_Å3_per_atom": 12.85, "magnetic_order": "antiferromagnetic", "kind_of_order_is_decided_in_this_method": true, "net_moment_μB_per_formula_unit": 0.0, "formation_energy_with_spin_orbit_eV_per_atom": -1.146, "band_gap_with_spin_orbit_eV": 0.52, "dimensions_of_bonding": 3, "is_polar": false, "nearest_neighbours_Å": {"C–O": 1.28, "Ag–O": 2.2, "Pb–O": 2.43}, "neighbours": {"Ag": "6 O (2 at 2.20, 2 at 2.22 and 2 at 2.74 Å)", "Pb": "8 O at 2.43 to 2.92 Å", "C": "3 O (2 at 1.28 and 1 at 1.29 Å)", "O1": "1 C at 1.28 Å and 2 Pb at 2.43 and 2.54 Å", "O2": "1 C at 1.28 Å, 2 Ag at 2.22 and 2.74 Å and 1 Pb at 2.92 Å", "O3": "1 C at 1.29 Å, 1 Ag at 2.20 Å (C–O–Ag 134°) and 1 Pb at 2.66 Å"}, "shortest_distances_of_other_pairs_Å": {"Pb–C": 3.13, "Ag–Ag": 3.7}, "lowest_mixture_of_other_formulas": [{"formula": "PbCO3", "space_group": "Pnma", "share_of_atoms": 0.5, "formation_energy_eV_per_atom": -1.494, "structure_is_from": "the Materials Project"}, {"formula": "Ag2CO3", "space_group": "P2_1/m", "share_of_atoms": 0.3, "formation_energy_eV_per_atom": -0.85, "structure_is_from": "the Materials Project"}, {"formula": "CO2", "space_group": "Pa-3", "share_of_atoms": 0.15, "formation_energy_eV_per_atom": -1.365, "structure_is_from": "the Materials Project"}, {"formula": "O2", "space_group": "C2/m", "share_of_atoms": 0.05, "formation_energy_eV_per_atom": -0.028, "structure_is_from": "the Materials Project"}], "energy_above_that_mixture_meV_per_atom": 26}, "notes_on_the_results": {"notes": ["Through its 6 O, Ag shares edges with 2 Ag and 1 Pb, and corners with 4 Pb and 6 C. Through its 8 O, Pb shares edges with 1 Ag, 2 Pb and 2 C, and corners with 4 Ag and 4 C. Through its 3 O, C shares an edge with 1 Pb, and corners with 3 Ag and 2 Pb.", "The formation energy is relative to fcc Ag, fcc Pb, graphite and O₂ molecules.", "Spin–orbit coupling changes the gap by at most a third, and on average narrows the direct gaps by under a third of the least one, so the bands are taken not to be inverted by it. Its band edges weren't searched for again with spin–orbit coupling, so its gap with that may be too wide.", "Without a U, the gap in r²SCAN of a compound with moments on an open d shell can be several times too narrow."]}, "run_times": {"relaxation_and_ground_state": ["The learned potential PET-MAD, first guess at the structure, which DFT may not use (20 atoms): 19 s on 4 vCPUs (AMD EPYC).", "r²SCAN single point, 2 runs (20 atoms, spin-polarised): 31 s (40 k-points) and 33 s (36 k-points) on 4 vCPUs (Intel Xeon).", "r²SCAN single point, 22 runs: from 7 s (20 atoms, 120 k-points, light settings) to 66 s (40 atoms, 64 k-points, spin-polarised, light settings) on 16 vCPUs (Intel Xeon), summing to 10 min.", "r²SCAN relaxation, 6 runs (spin-polarised): from 28 s (40 atoms, 45 k-points, 2 steps) to 61 s (40 atoms, 45 k-points, 7 steps) on 16 vCPUs (Intel Xeon), summing to 4.6 min.", "r²SCAN single point with band energies, 5 runs (40 atoms, spin-polarised): from 28 s (24 k-points, bands at 14 k-points) to 2.0 min (84 k-points, bands at 101 k-points) on 16 vCPUs (Intel Xeon), summing to 5.5 min.", "r²SCAN+SOC single point with band energies (40 atoms, 24 k-points, bands at 14 k-points): 1.9 min on 16 vCPUs (Intel Xeon).", "Together these used 6.0 vCPU-hours."]}}